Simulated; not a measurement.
{"formula": "AgSn5", "space_group": "Cmmm", "property": "orbital make-up of the electronic states", "method": {"name": "r²SCAN, with Löwdin's projections of the states", "program": "our DFT code", "known_error": "In our tests on 61 crystals, our DFT code and VASP agreed within 0.05 eV on a centre and 1 point on a share nine times in ten, but another choice of orbitals often changes a share by 10 to 60% of itself, and typically moves a centre by 0.1 eV, or by 0.3 for an early metal's d and 0.7 for a metal's p."}, "notes": ["Our DFT code projects the states on free atoms' orbitals, made orthogonal by Löwdin's method, and our own script averages over energy, so counts and shares are approximate.", "A shell's centre is the mean energy of the middle 80% of its filled states, over all its element's atoms, and its marks are the means around their 10% and 90% points. Its count includes its share of the bonds, so a formally empty shell has one too.", "Energies are from the Fermi level, and states are counted down to −12 eV, or −17 for Sn 5s and Sn 5p. A shell may have gaps between its marks, so its centre is a mean and needn't be a level. Weight in a distant band can pull a mark far out, and the centre too.", "Densities of states are of both spins, and are converged to about 5%, except beside narrow peaks and in dips. Those at the Fermi level are averaged over about 0.1 eV, so beside a steep edge they take in its tail.", "The rest of the states lies in shells that aren't named, such as most elements' outer s, or in no orbital, as between the atoms. Most metals' empty p shells aren't projected on, so their neighbours' counts and shares take in part of that weight.", "These states are calculated without spin–orbit coupling, which would split Sn 5p.", "The remaining notes are on the crystal's structure and ground state.", "r²SCAN puts grey tin, the reference for Sn, about 0.1 eV per atom too far below white tin, the metal (against the real difference in Mehl et al., arXiv:2010.07168). So a metal's formation energy can be about 0.1 eV too high for each Sn atom, as our fit to measured intermetallics also finds, with a wide scatter. That changes its energy above the hull only where elemental Sn is a competing phase."], "structure": {"cell": {"a": 4.526, "b": 15.999, "c": 4.292}, "sites": [["Ag", "2a", 0, 0, 0], ["Sn", "2c", 0.5, 0, 0.5], ["Sn", "4i", 0, 0.3272, 0], ["Sn", "4j", 0, 0.144, 0.5]], "relaxed_in": "r²SCAN", "starting_structure": "a calculated one from the Alexandria database"}, "values": {"filled_shells": {"Ag 4d": {"electrons_per_atom": 9.8, "centre_eV": -4.9, "lower_mark_eV": -5.7, "upper_mark_eV": -4.1}, "Sn 5s": {"electrons_per_atom": 1.7, "centre_eV": -6.66, "lower_mark_eV": -10.0, "upper_mark_eV": -1.9}, "Sn 5p": {"electrons_per_atom": 2.4, "centre_eV": -3.36, "lower_mark_eV": -8.4, "upper_mark_eV": -0.6}}, "states_at_the_fermi_level_per_eV_per_atom": 0.5, "mean_states_per_eV_per_atom_in_ranges_from_the_fermi_level": {"−1.5 to 0 eV": 0.45, "−0.3 to 0 eV": 0.49, "0 to 0.3 eV": 0.47, "0 to 1.5 eV": 0.49}, "shares_at_the_fermi_level_percent": {"Sn 5p": 74, "Sn 5s": 16, "Ag 4d": 2, "the rest": 8}, "states_at_the_fermi_level_per_eV_per_atom_of_its_element": {"Ag 4d": 0.064, "Sn 5s": 0.094, "Sn 5p": 0.45}}, "ground_state": {"method": "r²SCAN", "program": "our DFT code", "energy_above_hull_meV_per_atom": 239, "magnetic_order": "none"}, "notes_on_the_results": {"notes": ["Within 1.5 eV of the Fermi level the density of states, per eV and atom and averaged over about 0.1 eV, is highest (0.54) at +0.85 eV. Within 1.5 eV of the Fermi level it is lowest (0.40) at −1.05 eV."]}, "run_times": {"this_property": ["Our DFT code, r²SCAN single point with density of states (6 atoms, 8×8×8 k-mesh, 15×15×15 k-mesh for the density of states): 19 s on 16 vCPUs (AMD EPYC)."]}}